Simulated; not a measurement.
{"formula": "Ba2HfSnO6", "space_group": "Fm-3m", "property": "surface energy and band edges", "of": {"face": "(3 1 1)", "termination": "half a plane of Sn, with BaO3 at 0.63 Å beneath it as cut"}, "method": {"name": "r²SCAN on a slab, with HSE06 for the band edges that are marked so", "program": "dft", "known_error": "In our tests on ten faces, ionisation energies were on average 0.4 eV off in HSE06 and 0.8 in r²SCAN, and up to 1.1 and 1.7 too low (MgO), and seven faces' affinities 0.3 and 0.4 eV off on average, and up to 0.9 and 1.2; the surface energy is untested."}, "notes": ["The band edges are the crystal's own, and leave out the face's states in the gap.", "The cut leaves half of one plane on each side, and a face that ends in a whole plane can have very different values.", "The cut breaks 24.5 Ba–O (2.94 Å), 5.2 Sn–O (2.07 Å) and 3.5 Hf–O (2.08 Å) bonds per nm², for the two new faces together.", "The slab is bare and stoichiometric. A learned potential (PET-OMat) chose its cut and starting positions, from which r²SCAN relaxed it, with its middle held. A reconstruction may have been missed.", "The values leave out spin–orbit coupling.", "The remaining notes are on the crystal's structure and ground state.", "The gap in r²SCAN is typically 20 to 30% too narrow, by our tests."], "caution": "Some of these results are doubtful; see the notes after them.", "structure": {"cell": {"a": 8.304}, "sites": [["Ba", "8c", 0.25, 0.25, 0.25], ["Hf", "4a", 0, 0, 0], ["Sn", "4b", 0.5, 0.5, 0.5], ["O", "24e", 0.2505, 0, 0]], "relaxed_in": "r²SCAN", "starting_structure": "a calculated one from the Alexandria database", "slab": {"atoms": 140, "thickness_A": 17.5, "surface_cell": {"a": 5.87, "b": 19.48, "gamma": 90.0}}}, "values": {"surface_energy_J_per_m2": 1.6, "ionisation_energy_eV": 5.76, "electron_affinity_eV": 0.91, "ionisation_energy_hse06_eV": 6.46, "electron_affinity_hse06_eV": 0.64, "gap_at_face_eV": 3.86, "filled_surface_states_above_valence_top_eV": 0.56, "empty_surface_states_below_conduction_bottom_eV": 0.43, "tensile_surface_stress_averaged_over_directions_N_per_m": 0.2, "outer_atoms_move_out_from_slab_middle_A": {"Sn": 0.03}}, "ground_state": {"method": "r²SCAN", "program": "dft", "energy_above_hull_meV_per_atom": 0, "magnetic_order": "none"}, "notes_on_the_results": {"notes": ["Relaxing forms new O–O bonds of 1.52 Å.", "The lowest of the face's empty states lies only 1.34 eV under the vacuum level, and so may reach well outside the face.", "Another cut of this face, which the learned potential puts about as low or lower, wasn't calculated to the end or failed a check."]}, "run_times": {"this_property": ["The learned potential PET-OMat, first guess at the structure, which DFT may not use (10 atoms): 11 s on 4 vCPUs (AMD EPYC).", "The learned potential PET-OMat, screening and relaxations of candidate slabs, 3 runs (at most 128 atoms): from 46 s (1 face) to 3.9 min (8 faces) on 16 vCPUs (AMD EPYC), summing to 7.0 min.", "r²SCAN single point, 10 runs: from 9 s (10 atoms, 108 k-points) to 1.8 min (10 atoms, 1,560 k-points) on 4 vCPUs (AMD EPYC), summing to 5.7 min.", "r²SCAN single point, 9 runs (cell with vacuum): from 19 s (40 atoms, 12 k-points) to 4.6 min (70 atoms, 60 k-points) on 16 vCPUs (AMD EPYC), summing to 16 min.", "r²SCAN relaxation in a fixed cell, 6 runs (cell with vacuum): from 14 s (30 atoms, 9 k-points, 5 steps) to 1.8 min (140 atoms, 3 k-points, 7 steps) on 16 vCPUs (AMD EPYC), summing to 4.8 min.", "r²SCAN single point with band energies, 3 runs (cell with vacuum): from 38 s (50 atoms, 16 k-points, bands at 17 k-points) to 4.7 min (140 atoms, 8 k-points, bands at 13 k-points) on 16 vCPUs (AMD EPYC), summing to 6.4 min.", "r²SCAN single point with band energies (10 atoms, 4×4×4 k-mesh, bands at 1 k-point): 5 s on 4 vCPUs (AMD EPYC).", "HSE06 single point (10 atoms, 4×4×4 k-mesh): 7 s on 16 vCPUs (AMD EPYC).", "HSE06 single point, 3 runs (cell with vacuum): from 23 s (30 atoms, 9 k-points) to 3.8 min (100 atoms, 3 k-points) on 16 vCPUs (AMD EPYC), summing to 5.3 min.", "Together these used 11 vCPU-hours.", "These runs were for 5 cuts of its faces together."]}}